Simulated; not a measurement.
{"formula": "K2InPuO6", "space_group": "Fm-3m", "property": "refractive index and optical absorption", "method": {"name": "r²SCAN by independent particles, moved to HSE06's gap, without excitons, local fields, phonons or spin–orbit coupling", "program": "dft", "known_error": "We have no test on magnets, and in our tests on 54 other crystals with direct gaps over 1.2 eV, it missed the refractive index measured below the gap by 3% on average."}, "notes": ["In a magnet one shift for all transitions is crude, and those within an ion's own shell, which colour many such crystals, are missing. Its magnetic order, with its orbitals, has less symmetry than the given structure, and so adds to any difference between polarisations. Domains, or warmth, would average that part out. With Pu, spin–orbit coupling could lower the edge by anything from almost nothing to about 1.2 eV, and no value from this spectrum is corrected for that. If p, d or f levels of Pu form a band edge, spin–orbit coupling mixes them, which can brighten a weak or forbidden transition, though not one that parity forbids. r²SCAN misplaces the f levels of Pu, so the transitions from or to them are unreliable.", "Spin–orbit coupling, which is left out, splits a partly filled f shell, and may change the gap and this spectrum markedly.", "The onsets share the error of HSE06's gap. We have no test on such magnets, and in our tests on four magnetic dioxides of actinides HSE06 missed the measured gap by 0.3 eV on average.", "The remaining notes are on the crystal's structure and ground state.", "A partly filled 5f shell has several states in r²SCAN, and a calculation can end in one that is up to 0.1 eV per atom above the lowest, with another gap and another ranking of the magnetic orders.", "r²SCAN puts the filled 5f levels of plutonium too high and the empty ones too low, so the real gap may be much wider than r²SCAN's, as it was by 1.5 to 2 eV in our tests of three dioxides.", "With spin–orbit coupling a gap in r²SCAN is usually too narrow, so it needn't be nearer the real one than the gap without.", "r²SCAN can choose the wrong magnetic order, or give one to a crystal that really has none."], "caution": "Some of these results are doubtful; see the notes after them.", "structure": {"cell": {"a": 8.317}, "sites": [["K", "8c", 0.25, 0.25, 0.25], ["In", "4a", 0, 0, 0], ["Pu", "4b", 0.5, 0.5, 0.5], ["O", "24e", 0.2595, 0, 0]], "relaxed_in": "r²SCAN", "starting_structure": "a calculated one from the Alexandria database"}, "values": {"refractive_index_at_long_wavelengths": 2.24, "electronic_permittivity": 5.0, "refractive_index_at_589_nm": 2.43, "abbe_number": 5.9, "onset_of_direct_absorption_at_1_per_μm_eV": 2.87, "onset_above_band_gap_eV": 0.1, "onset_of_direct_absorption_at_10_per_μm_eV": 2.93, "direct_absorption_at_589_nm_per_μm": 0, "efficiency_of_an_ideal_solar_cell_0.5_μm_thick_by_direct_absorption_percent": 6.2}, "ground_state": {"method": "r²SCAN", "program": "dft", "energy_above_hull_meV_per_atom": 2, "magnetic_order": "antiferromagnetic"}, "notes_on_the_results": {"notes": ["Every transition is moved up by 0.86 eV, which makes the least direct gap 2.78 eV, as in HSE06. That is also its band gap, to within 0.02 eV.", "The transition across r²SCAN's least direct gap is forbidden or nearly so: its Kane energy 2|p|²/m is under 0.01 eV. The first transition at that point whose mean Kane energy is 1 eV or more lies 2.50 eV higher.", "The polarisations' onsets lie close together: their spread, from where one reaches 1 per μm to where all do, is 0.02 eV.", "Up to 10 eV, the mean ε₂, smoothed by 0.1 eV, has peaks of 5.2 at 3.1 eV, 8.2 at 5.4 eV, 3.5 at 6.8 eV and 2.1 at 7.9 eV.", "Sunlight (AM1.5G) offers 3.4 mA/cm² above the band gap of 2.77 eV, of which a film 500 nm thick on a mirror, with no reflection at its front, absorbs 2.8. With only the radiative loss of a perfect absorber with that gap, a film's efficiency would be 6.2%.", "The order of its spins splits polarisations that the given structure makes alike, so the spread of the onsets is unsure, and the birefringence may owe something to that order.", "The remaining notes are on the crystal's structure and ground state.", "The ground state's moments on plutonium are the spins alone, without the orbital moments that spin–orbit coupling brings. The real moments on plutonium, and their order, may be quite different, or they may vanish."]}, "run_times": {"this_property": ["HSE06 single point with band energies, 2 runs (20 atoms, 32 k-points, bands at 1 k-point, spin-polarised): 2.3 to 3.3 min each on 16 vCPUs.", "PBEsol+U single point, 2 runs (20 atoms, 8 k-points, spin-polarised): 7 to 8 s each on 4 vCPUs (AMD EPYC).", "PBEsol+U search for the lowest filling of the orbitals (20 atoms, 8 k-points, spin-polarised, light settings): 5 s on 4 vCPUs (AMD EPYC).", "r²SCAN single point with independent-particle optics, 2 runs (20 atoms, 216 k-points, spin-polarised): 39 s (1 k-point for the optics, 53 empty bands) and 3.6 min (86 empty bands, k·p interpolation between the k-points) on 16 vCPUs (AMD EPYC).", "Together these used 2.7 vCPU-hours."]}}